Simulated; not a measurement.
{"formula": "MgFeW2N4", "space_group": "P2_1/m", "property": "plasma frequency and Fermi velocity", "method": {"name": "r²SCAN", "program": "The DFT code and BoltzTraP2 26.3.1", "known_error": "In our tests on 28 metals, its plasma frequencies missed the measured ones by 13% in the median and were mostly too high, most of all in the magnets Fe and FeSn, at 1.7 and 2.6 times the measured."}, "notes": ["BoltzTraP2 interpolated the bands from 2528 irreducible k-points. The sums over the Fermi surface are at 300 K, without spin–orbit coupling. The plasma frequency is Drude's, unscreened. All electrons are taken to have one mean free path λ, which isn't calculated. Correlations that make electrons heavier are left out.", "These are the figures of the magnetic order that is given, and can change much with that order.", "The remaining notes are on the crystal's structure and ground state.", "r²SCAN can give a metal moments that are too large, or that the real one lacks, and can choose the wrong order."], "caution": "Some of these results are doubtful; see the notes after them.", "structure": {"cell": {"a": 4.994, "b": 2.889, "c": 10.965, "beta": 90.82}, "sites": [["Mg", "2e", 0.2497, 0.25, 0.0001], ["Fe", "2e", 0.2214, 0.25, 0.5009], ["W", "2e", 0.243, 0.25, 0.7513], ["W", "2e", 0.2587, 0.25, 0.2489], ["N", "2e", 0.5871, 0.25, 0.1284], ["N", "2e", 0.5947, 0.25, 0.3675], ["N", "2e", 0.9059, 0.25, 0.6342], ["N", "2e", 0.9124, 0.25, 0.8716]], "relaxed_in": "r²SCAN", "starting_structure": "a calculated one from the Open Quantum Materials Database"}, "values": {"plasma_frequency_eV": 1.32, "rms_fermi_velocity_1e5_m_per_s": 2.87, "resistivity_times_mean_free_path_1e-16_ohm_m2": 85.9, "lowest_plasma_frequency_eV": 0.5, "highest_plasma_frequency_eV": 1.7, "resistivity_times_mean_free_path_along_best_axis_1e-16_ohm_m2": 51.5, "resistivity_times_mean_free_path_along_worst_axis_1e-16_ohm_m2": 700, "spin_polarisation_of_current_percent": -58}, "ground_state": {"method": "r²SCAN", "program": "dft", "energy_above_hull_meV_per_atom": 49, "magnetic_order": "ferromagnetic", "kind_of_order_is_decided_in_this_method": false}, "notes_on_the_results": {"notes": ["The plasma frequency is 1.70 eV along b, 1.45 along a and 0.50 along c, with a root mean square of 1.32.", "The resistivity times λ is 51.5 × 10⁻¹⁶ Ω m² along b, 71.0 along a and 700 along c, with a harmonic mean of 85.9.", "The mean plasma frequency is 0.61 eV for the majority spin and 1.17 eV for the minority spin, which add in squares. In these sums the two spins have 0.02 and 0.06 states per eV and atom, with root-mean-square velocities of 2.78 and 2.90 × 10⁵ m/s. With one relaxation time, the current's spin polarisation is 58%, in favour of the minority spin.", "In this method it has few carriers, whose number rests on a slight overlap of the bands, so these figures are only rough.", "The remaining notes are on the crystal's structure and ground state.", "The crystal's relaxation began in space group P-3m1 with 8 atoms in the primitive cell, and didn't keep that symmetry.", "The magnetic order is undecided, since an order that lay near or below parallel spins in rougher runs has no final run on this structure.", "Without a U, r²SCAN may turn an insulating nitride with moments into a metal: in our tests HSE06 opened a gap of over 0.3 eV in 12 of 40 such metals."]}, "run_times": {"this_property": ["r²SCAN single point with band energies, 12 runs (16 atoms, 540 k-points, spin-polarised): from 21 s (bands at 132 k-points) to 2.0 min (bands at 320 k-points) on 16 vCPUs, summing to 12 min.", "BoltzTraP2, band interpolation and Boltzmann transport, 4 runs (16 atoms, 8 bands): from 2 s (132 irreducible k-points) to 37 s (2,528 irreducible k-points) on 4 vCPUs (AMD EPYC), summing to 48 s.", "Together these used 3.1 vCPU-hours."]}}